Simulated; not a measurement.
{"formula": "Li2CeO3", "space_group": "Cmmm", "property": "orbital make-up of the electronic states", "method": {"name": "r²SCAN, with Löwdin's projections of the states", "program": "our DFT code", "known_error": "In our tests on 61 crystals, our DFT code and VASP agreed within 0.05 eV on a centre and 1 point on a share nine times in ten, but another choice of orbitals often changes a share by 10 to 60% of itself, and typically moves a centre by 0.1 eV, or by 0.3 for an early metal's d and 0.7 for a metal's p."}, "notes": ["Our DFT code projects the states on free atoms' orbitals, made orthogonal by Löwdin's method, and our own script averages over energy, so counts and shares are approximate.", "A shell's centre is the mean energy of the middle 80% of its filled states, over all its element's atoms, and its marks are the means around their 10% and 90% points. Its count includes its share of the bonds, so a formally empty shell has one too.", "What a shell has below the lowest energy that is counted, as in the 2s bands of N, O and F, is left out, so its count can be short.", "Energies are from the valence-band top, and states are counted down to −12 eV. A shell may have gaps between its marks, so its centre is a mean and needn't be a level. Weight in a distant band can pull a mark far out, and the centre too.", "The shares of the highest filled and the lowest empty state are means over any states that are degenerate with them. Those within 0.3 eV can differ, since a flatter band nearby can outweigh that state.", "The rest of the states lies in shells that aren't named, such as most elements' outer s, or in no orbital, as between the atoms. Most metals' empty p shells aren't projected on, so their neighbours' counts and shares take in part of that weight.", "The d shell of Ce is wide enough to take in part of the neighbours' states, so its weight in the filled states can be too high.", "These states are calculated without spin–orbit coupling, which would split Ce 4f.", "The remaining notes are on the crystal's structure and ground state.", "The gap in r²SCAN is typically 20 to 30% too narrow, by our tests."], "caution": "The crystal's structure or ground state is in some doubt; see the notes after the results.", "values": {"filled_shells": {"Ce 5d": {"electrons_per_atom": 1.5, "centre_eV": -2.27, "lower_mark_eV": -3.1, "upper_mark_eV": -1.0}, "Ce 4f": {"electrons_per_atom": 0.9, "centre_eV": -0.84, "lower_mark_eV": -1.9, "upper_mark_eV": -0.2}, "O 2p": {"electrons_per_atom": 4.9, "centre_eV": -1.42, "lower_mark_eV": -2.7, "upper_mark_eV": -0.4}}, "shares_within_0.3_eV_of_the_valence_band_top_percent": {"O 2p": 79, "Ce 4f": 13, "Ce 5d": 1, "the rest": 7}, "shares_within_0.3_eV_of_the_conduction_band_bottom_percent": {"Ce 4f": 99, "O 2p": 1}, "shares_of_the_highest_filled_state_percent": {"O 2p": 77, "Ce 4f": 13, "the rest": 11}, "shares_of_the_lowest_empty_state_percent": {"Ce 4f": 99}}, "structure": {"cell": {"a": 4.483, "b": 9.512, "c": 3.537}, "sites": [["Li", "4i", 0, 0.1558, 0], ["Ce", "2c", 0.5, 0, 0.5], ["O", "2d", 0, 0, 0.5], ["O", "4i", 0, 0.3549, 0]], "relaxed_in": "r²SCAN", "starting_structure": "a calculated one from the Materials Project"}, "ground_state": {"method": "r²SCAN", "program": "our DFT code", "energy_above_hull_meV_per_atom": 35, "magnetic_order": "none"}, "notes_on_the_results": {"notes": ["The remaining notes are on the crystal's structure and ground state.", "Learned potentials relaxed some other structures of this formula and put them higher, and DFT didn't calculate them, so one may still be lower."]}, "run_times": {"this_property": ["Our DFT code, r²SCAN single point with density of states (6 atoms, 252 k-points, 3,136-point k-mesh for the density of states): 6 s on 16 vCPUs (Intel Xeon)."]}}